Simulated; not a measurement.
{"material": "amorphous In₅₁Sn₃₂Ga₁₇ oxide", "family": "amorphous oxide semiconductors", "design": {"base": "In", "second": "Sn", "second_percent": 32, "third": "Ga", "third_percent": 17, "fourth": null, "fourth_percent": 0}, "nominal_atomic_percent": {"Ga": 6.39, "In": 19.17, "O": 62.41, "Sn": 12.03}, "method": "One cell of this glass, which learned potentials quenched from the melt and DFT then relaxed. One cell's values scatter about the glass's. Springs kept the hot anions from pairing. So fast a quench leaves more disorder than a real glass has, and the composition may really crystallise or unmix. VASP then calculated the cells in r²SCAN+rVV10 at one k-point, without spin. A cell counts as relaxed if no force is over 0.15 eV/Å. A learned potential proposes how the ions follow a strain or a field, and directions in which it slides are pinned. That can leave one cell's modulus a fifth too high. The moduli are Voigt's averages, an upper bound. Neighbours are counted within 1.32 times the cation's usual distance to its three nearest anions, and their means are over the cations. The mean bond length averages each kind of bond's median. The formation energy is from the elements' crystals and molecules, whose runs had their own cutoff and k-meshes, with no correction. The electrons' responses are plain r²SCAN's. ε∞ is from our DFT code, by perturbation theory on a 3×3×3 mesh, with the cells as VASP had relaxed them. The ions' part of κ is VASP's, with Born charges from a finite field at one k-point. The spectrum is VASP's, of independent electrons on a 3×3×3 mesh, with the empty bands raised by HSE06's shift. Tauc's line is fitted where α is 30,000 to 200,000 per cm, and no gap is given where it ends well below the cells' lowest transitions. The index is at 633 nm, from our DFT code's ε∞, with that spectrum's dispersion.", "check_against_measurements": {"summary": "Against measurements on dense films and bulk glasses of oxides and oxynitrides, this method's mean error, and its root-mean-square error in a change, were: density 1% low and 5% (45 cases); Young's modulus 18% low and 21% (29 cases); index 1% high and 3% (34 cases); dielectric constant κ 3% low and 37% (76 cases); Tauc gap 13% low and 23% (31 cases, and 1 with no value). Over amorphous materials of all sorts, they were 1% high and 2% for 50 bond lengths, and 1% high and 13% for 53 coordination numbers. No formation energy or thermal conductivity was compared. Those cases had ε∞ from VASP's finite field at one k-point, so the index and κ with our DFT code's ε∞ haven't been compared with measurements.", "properties": {"density": {"bar": "met", "least_change_taken_as_resolved": "12%"}, "Young's modulus": {"bar": "missed, with an error in a change of 21% (23% among films), against a bar of 11% and 64% for predicting no change", "least_change_taken_as_resolved": "26%"}, "refractive index": {"bar": "missed, with an error in a change of 4.1% among films, against a bar of 3.5% and 19% for predicting no change", "least_change_taken_as_resolved": "7%"}, "dielectric constant κ": {"bar": "missed, with an error in a change of 37% (45% among films), against a bar of 15% and 90% for predicting no change", "least_change_taken_as_resolved": "57%"}, "mean bond length": {"bar": "missed, with an error in a change of 2.7% among films, against a bar of 2% and 22% for predicting no change", "least_change_taken_as_resolved": "4%"}, "mean coordination number": {"bar": "missed, with an error in a change of 13% (15% among films), against a bar of 10% and 69% for predicting no change", "least_change_taken_as_resolved": "17%"}}}, "atoms_in_the_cell": {"Ga": 6, "In": 20, "O": 65, "Sn": 13}, "density_g_per_cm3": 6.644, "youngs_modulus_gpa": 115.854, "mean_coordination": 5.615, "mean_bond_length_angstrom": 2.1, "formation_energy_ev_per_atom": -1.812, "static_dielectric_constant": 14.742, "refractive_index": 2.149, "bulk_modulus_gpa": 119.153, "shear_modulus_gpa": 43.295, "electronic_dielectric_constant": 4.347, "hse06_gap_between_levels_at_gamma_ev": 1.952, "failures": [], "structure_from_the_learned_potential": {"cubic_cell_side_angstrom": 10.989, "positions_angstrom": {"Ga": [[0.668, 6.636, 0.269], [6.585, 10.161, 1.505], [8.76, 4.236, 2.719], [4.301, 10.44, 4.053], [2.797, 1.244, 10.512], [10.147, 4.688, 7.085]], "In": [[9.072, 1.061, 1.574], [0.905, 9.801, 10.074], [8.904, 9.699, 4.254], [10.039, 1.57, 9.283], [1.497, 7.231, 7.374], [8.916, 5.172, 10.432], [3.344, 5.354, 2.161], [4.517, 2.697, 6.813], [10.195, 1.695, 5.106], [3.468, 9.299, 1.15], [2.77, 7.58, 4.434], [9.172, 9.256, 8.578], [6.28, 6.585, 1.879], [5.532, 4.857, 9.586], [0.452, 9.742, 6.339], [10.863, 6.365, 4.055], [5.725, 4.853, 4.593], [8.168, 7.311, 6.167], [1.072, 10.715, 2.727], [3.525, 10.456, 8.17]], "O": [[8.123, 3.884, 0.973], [9.348, 3.134, 6.429], [3.539, 5.107, 9.889], [10.557, 4.515, 2.766], [2.08, 2.871, 10.819], [2.51, 3.504, 2.34], [7.101, 9.033, 5.304], [9.995, 10.701, 10.017], [8.766, 2.414, 3.351], [7.109, 1.135, 0.655], [7.692, 10.718, 8.333], [1.774, 0.563, 9.065], [2.868, 0.603, 3.8], [7.557, 7.892, 8.092], [3.361, 6.664, 6.411], [9.801, 6.404, 0.858], [5.303, 9.56, 7.5], [6.117, 1.479, 7.536], [0.406, 4.764, 10.866], [5.562, 0.466, 5.018], [10.829, 10.718, 4.507], [7.359, 8.432, 1.828], [7.623, 10.975, 2.916], [1.072, 2.693, 5.517], [4.339, 8.829, 4.939], [9.644, 7.911, 3.302], [1.844, 5.972, 3.556], [0.259, 3.027, 8.536], [0.821, 5.25, 7.514], [5.861, 4.183, 7.685], [8.233, 0.682, 5.465], [4.723, 6.313, 3.391], [5.774, 2.645, 2.919], [6.309, 9.96, 10.596], [2.379, 9.206, 7.045], [5.69, 2.844, 10.222], [7.407, 5.345, 3.26], [2.096, 10.972, 0.75], [10.868, 0.719, 7.087], [2.989, 9.062, 10.028], [6.975, 6.096, 10.536], [4.384, 0.64, 9.734], [5.026, 7.178, 8.782], [3.219, 1.002, 6.676], [0.625, 1.848, 2.906], [4.972, 7.727, 0.454], [1.559, 6.652, 9.474], [6.72, 3.176, 5.46], [9.438, 9.049, 6.325], [0.851, 7.785, 5.391], [9.589, 5.85, 5.69], [2.462, 6.768, 0.928], [4.926, 10.28, 2.266], [8.588, 8.373, 10.43], [10.277, 2.211, 0.396], [0.356, 8.439, 0.574], [3.949, 3.539, 4.968], [10.01, 10.264, 1.973], [5.206, 4.821, 1.122], [2.864, 3.236, 8.041], [2.402, 9.092, 2.92], [0.175, 8.732, 8.366], [8.77, 4.833, 8.382], [8.09, 2.268, 9.143], [6.276, 6.414, 5.93]], "Sn": [[1.526, 1.86, 7.374], [0.686, 3.263, 1.385], [7.575, 3.177, 7.394], [6.268, 3.082, 1.089], [2.444, 2.511, 4.072], [6.631, 8.053, 9.89], [6.471, 0.905, 9.609], [9.407, 8.378, 1.298], [1.713, 4.379, 9.261], [4.98, 7.766, 6.63], [3.453, 7.094, 10.13], [6.767, 10.623, 6.541], [6.981, 1.615, 4.122]]}}, "structure_relaxed_by_dft": {"cubic_cell_side_angstrom": 10.981, "positions_angstrom": {"Ga": [[0.663, 6.635, 0.269], [6.583, 10.174, 1.493], [8.754, 4.246, 2.724], [4.3, 10.447, 4.055], [2.805, 1.245, 10.509], [10.164, 4.668, 7.079]], "In": [[9.077, 1.073, 1.584], [0.906, 9.797, 10.066], [8.885, 9.684, 4.24], [10.028, 1.574, 9.282], [1.512, 7.224, 7.363], [8.91, 5.145, 10.423], [3.344, 5.35, 2.159], [4.516, 2.688, 6.81], [10.182, 1.684, 5.1], [3.474, 9.295, 1.149], [2.787, 7.564, 4.415], [9.172, 9.253, 8.577], [6.277, 6.584, 1.876], [5.525, 4.854, 9.57], [0.446, 9.727, 6.325], [10.866, 6.357, 4.057], [5.707, 4.866, 4.602], [8.175, 7.299, 6.164], [1.065, 10.698, 2.723], [3.521, 10.445, 8.162]], "O": [[8.104, 3.881, 0.977], [9.343, 3.122, 6.417], [3.534, 5.098, 9.896], [10.559, 4.522, 2.751], [2.072, 2.87, 10.814], [2.512, 3.491, 2.336], [7.088, 9.025, 5.312], [9.99, 10.697, 10.02], [8.753, 2.423, 3.353], [7.112, 1.12, 0.651], [7.698, 10.716, 8.333], [1.77, 0.567, 9.059], [2.852, 0.608, 3.795], [7.554, 7.885, 8.088], [3.375, 6.657, 6.402], [9.778, 6.4, 0.85], [5.304, 9.559, 7.501], [6.117, 1.477, 7.534], [0.409, 4.757, 10.857], [5.553, 0.48, 5.03], [10.82, 10.703, 4.499], [7.352, 8.436, 1.835], [7.614, 10.974, 2.924], [1.065, 2.696, 5.517], [4.341, 8.831, 4.936], [9.636, 7.893, 3.3], [1.848, 5.941, 3.559], [0.254, 3.035, 8.521], [0.852, 5.239, 7.495], [5.858, 4.182, 7.676], [8.23, 0.681, 5.466], [4.716, 6.33, 3.394], [5.744, 2.605, 2.906], [6.277, 9.947, 10.578], [2.375, 9.2, 7.035], [5.681, 2.84, 10.215], [7.384, 5.343, 3.265], [2.095, 10.963, 0.756], [10.859, 0.709, 7.077], [2.993, 9.058, 10.015], [6.976, 6.088, 10.526], [4.387, 0.651, 9.713], [5.018, 7.17, 8.772], [3.21, 0.996, 6.657], [0.596, 1.842, 2.897], [4.97, 7.715, 0.459], [1.559, 6.647, 9.467], [6.715, 3.182, 5.451], [9.428, 9.041, 6.32], [0.863, 7.774, 5.379], [9.592, 5.836, 5.686], [2.462, 6.77, 0.932], [4.918, 10.295, 2.26], [8.573, 8.386, 10.43], [10.257, 2.233, 0.386], [0.352, 8.442, 0.574], [3.945, 3.544, 4.968], [9.994, 10.255, 1.978], [5.2, 4.816, 1.139], [2.873, 3.22, 8.05], [2.402, 9.077, 2.914], [0.176, 8.709, 8.366], [8.767, 4.832, 8.366], [8.081, 2.28, 9.139], [6.283, 6.406, 5.933]], "Sn": [[1.523, 1.854, 7.368], [0.684, 3.261, 1.384], [7.573, 3.181, 7.385], [6.252, 3.076, 1.091], [2.441, 2.516, 4.075], [6.625, 8.043, 9.881], [6.472, 0.905, 9.6], [9.397, 8.372, 1.299], [1.717, 4.37, 9.253], [4.994, 7.769, 6.617], [3.452, 7.089, 10.124], [6.77, 10.618, 6.54], [6.972, 1.618, 4.123]]}}, "run_times": ["r²SCAN response to a field in our DFT code, 4 runs (101 to 104 atoms): 29 to 36 s each on one H100."]}